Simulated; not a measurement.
{"formula": "Sr6Y2Al4O15", "space_group": "C2", "property": "surface energy and band edges", "of": {"face": "(1 0 0)", "terminations": ["O, with O at 0.48 Å and Al at 1.01 Å beneath it as cut", "O, with O at 0.86 Å and SrYO at 1.23 Å beneath it as cut"]}, "method": {"name": "r²SCAN on a slab, with HSE06 for the band edges that are marked so", "program": "dft", "known_error": "In our tests on ten faces, ionisation energies were on average 0.4 eV off in HSE06 and 0.8 in r²SCAN, and up to 1.1 and 1.7 too low (MgO), and seven faces' affinities 0.3 and 0.4 eV off on average, and up to 0.9 and 1.2; the surface energy is untested."}, "notes": ["Those differ slightly, which adds to the error of any difference between the runs, and can by itself fail a check.", "The band edges are the crystal's own, and leave out the face's states in the gap, which either side may hold.", "The cut breaks 15.9 Sr–O (2.36 to 3.03 Å), 2.3 Al–O (1.78 Å) and 2.3 Y–O (2.25 Å) bonds per nm², for the two new faces together.", "The slab's two sides differ, so its energy and stress are their means, and any pair of numbers is in the order of the terminations.", "The slab is bare and stoichiometric. A learned potential (PET-OMat) chose its cut and starting positions, from which r²SCAN relaxed it, with its middle held. A reconstruction may have been missed.", "The remaining notes are on the crystal's structure and ground state.", "The gap in r²SCAN is typically 20 to 30% too narrow, by our tests."], "structure": {"cell": {"a": 17.579, "b": 5.732, "c": 7.698, "beta": 90.75}, "sites": [["Sr", "2a", 0, 0, 0], ["Sr", "2b", 0, 0.9354, 0.5], ["Sr", "4c", 0.1591, 0.5645, 0.9672], ["Sr", "4c", 0.1733, 0.5452, 0.5043], ["Y", "4c", 0.157, 0.0405, 0.2463], ["Al", "4c", 0.013, 0.5006, 0.2267], ["Al", "4c", 0.1907, 0.0522, 0.7561], ["O", "2a", 0, 0.5041, 0], ["O", "4c", 0.0432, 0.216, 0.272], ["O", "4c", 0.0706, 0.6139, 0.6918], ["O", "4c", 0.0883, 0.7041, 0.2589], ["O", "4c", 0.1371, 0.0327, 0.9482], ["O", "4c", 0.1591, 0.0401, 0.5372], ["O", "4c", 0.2399, 0.3199, 0.7668], ["O", "4c", 0.2394, 0.3292, 0.227]], "relaxed_in": "r²SCAN", "starting_structure": "a calculated one from the Materials Project", "slab": {"atoms": 81, "thickness_A": 26.4, "surface_cell": {"a": 5.73, "b": 7.7, "gamma": 90.0}}}, "values": {"mean_surface_energy_J_per_m2": 1.19, "ionisation_energy_eV": [6.47, 6.12], "electron_affinity_eV": [1.65, 1.31], "ionisation_energy_hse06_eV": [7.19, 6.83], "electron_affinity_hse06_eV": [1.46, 1.11], "filled_surface_states_above_valence_top_eV": 0.95, "empty_surface_states_below_conduction_bottom_eV": 0.46, "mean_tensile_surface_stress_averaged_over_directions_N_per_m": 1.1, "outer_atoms_move_out_from_slab_middle_A": [{"O": -0.31}, {"O": -0.37}]}, "ground_state": {"method": "r²SCAN", "program": "dft", "energy_above_hull_meV_per_atom": 0, "magnetic_order": "none"}, "notes_on_the_results": {"notes": ["Another cut of this face gives 1.15 J/m², as the mean of its two sides."]}, "run_times": {"this_property": ["The learned potential PET-OMat, first guess at the structure, which DFT may not use (27 atoms): 13 s on 4 vCPUs (AMD EPYC).", "The learned potential PET-OMat, screening and relaxations of candidate slabs, 3 runs (at most 128 atoms): from 3.6 min (1 face) to 12 min (15 faces) on 16 vCPUs, summing to 21 min.", "r²SCAN single point, 28 runs: from 15 s (54 atoms, 6 k-points, cell with vacuum) to 11 min (162 atoms, 25 k-points, cell with vacuum) on 16 vCPUs (AMD EPYC), summing to 45 min.", "r²SCAN single point, 2 runs (27 atoms): 36 s (36 k-points) and 44 s (48 k-points) on 4 vCPUs (AMD EPYC).", "r²SCAN single point (81 atoms, 80 k-points, cell with vacuum): 19 min on 16 vCPUs (AMD EPYC).", "r²SCAN relaxation in a fixed cell, 12 runs (cell with vacuum): from 34 s (54 atoms, 6 k-points, 5 steps) to 3.2 min (162 atoms, 4 k-points, 7 steps) on 16 vCPUs (AMD EPYC), summing to 22 min.", "r²SCAN single point with band energies, 6 runs (cell with vacuum): from 2.1 min (81 atoms, 12 k-points, bands at 22 k-points) to 11 min (162 atoms, 8 k-points, bands at 18 k-points) on 16 vCPUs (AMD EPYC), summing to 28 min.", "r²SCAN single point with band energies, 2 runs (27 atoms, bands at 1 k-point): 17 s (15 k-points) and 25 s (30 k-points) on 4 vCPUs (AMD EPYC).", "HSE06 single point with band energies (27 atoms, 15 k-points, bands at 3 k-points): 45 s on 16 vCPUs (AMD EPYC).", "HSE06 single point, 3 runs (54 atoms, 6 k-points, cell with vacuum): 9.9 to 12 min each on 16 vCPUs (AMD EPYC), summing to 33 min.", "HSE06 single point, 2 runs (108 atoms, cell with vacuum): 69 min (4 k-points) and 81 min (3 k-points) on 32 vCPUs (AMD EPYC).", "Together these used 125 vCPU-hours.", "These runs were for 6 cuts of its faces together."]}}